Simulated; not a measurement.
{"material": "amorphous SiO₂/largely crystalline HfO₂ with an oxide layer of 75% Pm and 25% Eu", "family": "dipole layers between amorphous silica and largely crystalline hafnia", "design": {"dopant": "Eu", "codopant": "Pm", "share": 75}, "added_cations_1e14_per_cm2": {"Eu": 1.81, "Pm": 5.44}, "method": "Learned potentials made this structure. NEP89 quenched the two films, and PET-MAD relaxed them, and then, with every mass set to 25 u, melted the middle of the stack at 5000 K, held it at 3200 K for 4.5 ps, cooled it to 1400 K in 9 ps and then to 100 K, and relaxed it. r²SCAN in VASP at 420 eV (PAW, Γ point, dipole correction) then relaxed it for up to 12 steps, towards 0.12 eV/Å. Atoms tagged 0 stayed where the potentials put them, and those tagged 2 moved as one body. A threshold shift is the vacuum step of a blank, which is the same stack with a layer of HfO₂, less this stack's. The learned potential is poor for open 4f shells, so it melted Y in place of Eu, and only the DFT relaxation tells the two apart. There Eu is trivalent, with its 4f electrons held in the core, so their levels are left out of the gap. The learned potential is poor for open 4f shells, so it melted La in place of Pm, and only the DFT relaxation tells the two apart. There Pm is trivalent, with its 4f electrons held in the core, so their levels are left out of the gap. Our DFT code has no PAW file of Eu, Gd or Yb with 4f in the core, so VASP calculated these cells. The undoped ones are our DFT code's.", "check_against_measurements": "This method missed its check: for six elements, differences between mean shifts were 0.32 V off, where 0.25 was allowed and predicting no change gives 0.44. That supports a large change's direction, and not its size. The other quantities are unchecked. No measured shift was compared for Eu. No measured shift was compared for Pm.", "limits": "There is no silicon channel, gate metal or fixed charge, and the layer was put at the interface by hand. The potentials have no explicit long-range electrostatics. PET-MAD's energies favour large dipoles more than r²SCAN's do, so it probably exaggerates differences between layers. The slab's free faces can set its gap. The melt's height is fixed by an assumed volume for each oxide, which the added thickness mostly repeats.", "note": "This is one small glass. Its step scatters from glass to glass by 0.6 to 1.2 V, depending on the layer, so only the mean of many is a prediction. A state's shares are of its weight inside VASP's PAW spheres, and another division would give other shares.", "caution": "Some of these results are doubtful; see the notes after them.", "zero_of_the_shifts": "The blank only adds HfO₂ to HfO₂, which should shift nothing, yet its vacuum step lies 0.26 ± 0.05 V from that of the stack with no layer, for an unknown cause. So the zero of these shifts is unsure by about that much, and those from the blank were mostly more negative than the measured ones.", "threshold_shift_of_all_cells_V": {"mean": -0.5, "standard_error": 0.063, "cells": 128, "mean_from_the_stack_with_no_layer": -0.236}, "r2SCAN": {"vacuum_step_hafnia_less_silica_eV": 0.243, "slab_gap_eV": 3.884, "highest_filled_state_shares": {"O": 0.89, "Si": 0.0, "Hf": 0.04, "Pm": 0.07, "Eu": 0.0}, "lowest_empty_state_shares": {"O": 0.52, "Si": 0.26, "Hf": 0.05, "Pm": 0.13, "Eu": 0.03}, "threshold_shift_V": -1.608, "largest_force_left_eV_per_angstrom": 0.095, "dopants": {"Eu": {"effective_coordination_number": 5.56, "oxygen_bond_angstrom": 2.306, "share_of_its_oxygens_on_Si": 0.18, "share_of_its_oxygens_on_Hf": 0.82}, "Pm": {"effective_coordination_number": 4.77, "oxygen_bond_angstrom": 2.322, "share_of_its_oxygens_on_Si": 0.52, "share_of_its_oxygens_on_Hf": 0.52}}, "Si_O_Si_bridges": 40, "oxygens_on_one_Si": 15, "O_O_bonds": 0}, "structure_from_the_learned_potentials": {"cell_angstrom": [10.5, 10.5, 30.0], "elements": "O O O O O Si Si O Si Si Si Si O O O O O O Si O O O Si O Si Si O Si Si O O O O O O Si O O O O Si O O O O Si Si Si O O O Si Si Si O O O O O O O Si O O O Si O O Si Si O O Hf O O O Hf Hf O O O O Hf O O Hf O O Hf O Hf O O O Hf O O O O O Hf Hf O O O O O O O Hf O O O O O O O Hf Hf Hf Hf O O O O O Hf O O Hf Hf O O Hf Hf O O Hf Hf O Hf Hf O O O Pm O Eu O O O O O O Eu O O Pm Pm Pm Pm Pm O O", "tags": "00011101110100101100001110110011101000110001010010101100001001111000111112211211212111211122221112222112222221121112112221112222221211211211122111111111111111111111", "positions_angstrom": [[0.65, 7.372, 8.953], [7.923, 1.244, 9.182], [8.606, 9.774, 6.169], [8.946, 0.952, 12.499], [2.712, 10.178, 11.497], [7.4, 7.061, 10.384], [7.054, 9.508, 6.611], [6.204, 8.061, 10.698], [8.059, 2.813, 9.564], [6.769, 8.313, 14.506], [3.577, 5.791, 7.544], [3.796, 8.781, 15.526], [9.646, 9.429, 8.476], [1.666, 3.479, 5.617], [8.912, 7.739, 10.478], [0.365, 2.667, 7.715], [7.582, 4.984, 14.266], [2.769, 4.39, 13.166], [6.63, 6.561, 7.347], [2.725, 1.775, 7.238], [2.504, 6.864, 6.945], [7.392, 6.573, 8.791], [9.87, 2.17, 11.894], [0.758, 1.403, 11.546], [7.674, 0.572, 13.463], [6.426, 0.661, 8.919], [5.542, 0.656, 10.285], [6.745, 5.585, 13.041], [10.016, 9.482, 6.908], [9.395, 3.806, 5.844], [9.334, 2.905, 10.538], [7.397, 5.862, 11.541], [7.556, 9.416, 13.568], [0.58, 0.2, 6.725], [6.388, 1.163, 12.629], [1.262, 1.297, 7.728], [8.175, 3.65, 8.157], [7.003, 2.709, 5.918], [6.726, 3.009, 10.536], [3.641, 7.578, 16.643], [0.353, 3.848, 6.568], [1.536, 0.612, 9.157], [5.041, 6.431, 7.635], [5.376, 9.084, 14.937], [3.737, 4.37, 6.798], [4.175, 3.627, 13.076], [5.783, 1.675, 6.227], [3.136, 2.977, 6.233], [5.36, 4.733, 12.899], [4.432, 2.27, 5.5], [1.127, 5.254, 11.051], [7.929, 3.869, 6.57], [2.178, 6.107, 10.277], [1.437, 0.192, 10.709], [6.676, 9.743, 8.184], [6.801, 7.912, 6.442], [5.627, 1.62, 7.861], [6.175, 0.134, 5.785], [7.389, 7.827, 15.882], [0.434, 5.36, 7.185], [0.163, 8.031, 6.492], [10.091, 8.469, 9.692], [0.39, 9.379, 10.772], [6.227, 7.117, 13.522], [2.955, 7.279, 10.96], [0.928, 6.899, 7.398], [2.892, 5.455, 8.975], [7.207, 5.324, 6.46], [5.769, 1.925, 11.329], [4.408, 2.916, 15.942], [5.702, 2.188, 16.529], [4.277, 2.597, 14.339], [0.061, 2.691, 19.115], [1.585, 0.211, 22.487], [10.329, 8.316, 24.497], [8.388, 6.416, 18.843], [6.873, 7.861, 19.365], [3.332, 1.627, 22.971], [4.411, 4.568, 15.948], [1.736, 1.324, 18.952], [6.833, 0.258, 24.442], [7.796, 1.045, 18.477], [10.33, 6.876, 22.974], [3.603, 10.185, 16.295], [5.038, 1.335, 18.869], [8.644, 5.108, 20.393], [5.08, 7.99, 22.684], [3.371, 9.332, 20.412], [1.588, 10.384, 20.361], [3.348, 4.102, 20.646], [5.081, 9.464, 24.072], [8.592, 5.462, 22.488], [3.331, 0.258, 24.443], [8.578, 7.988, 22.686], [3.417, 2.636, 19.195], [3.39, 1.366, 20.861], [1.72, 3.93, 18.715], [6.827, 8.316, 24.5], [5.081, 2.742, 22.68], [6.833, 5.507, 24.443], [5.081, 4.213, 24.071], [1.659, 5.337, 20.348], [10.314, 9.427, 20.454], [10.334, 5.507, 24.447], [3.331, 5.509, 24.445], [3.332, 8.318, 24.498], [8.592, 0.21, 22.488], [1.584, 5.461, 22.488], [10.333, 0.256, 24.445], [0.849, 4.931, 13.177], [7.468, 3.94, 17.119], [8.582, 2.739, 22.685], [3.373, 6.696, 20.679], [1.681, 9.199, 18.506], [3.072, 2.551, 16.838], [1.581, 7.989, 22.687], [10.44, 2.203, 17.144], [3.397, 7.948, 18.864], [3.33, 6.878, 22.972], [6.829, 6.878, 22.974], [1.582, 9.463, 24.073], [6.832, 9.333, 20.756], [5.247, 6.592, 18.758], [6.776, 4.137, 20.429], [5.086, 0.215, 22.487], [10.333, 3.066, 24.495], [8.582, 9.462, 24.073], [6.83, 3.068, 24.496], [1.584, 2.739, 22.683], [1.584, 4.212, 24.072], [8.456, 0.068, 20.251], [3.334, 3.067, 24.497], [8.382, 9.06, 18.735], [5.073, 5.247, 20.346], [6.83, 1.629, 22.972], [10.39, 6.628, 20.769], [10.224, 1.385, 20.666], [8.585, 4.213, 24.072], [5.125, 0.021, 20.405], [6.83, 1.39, 20.83], [6.794, 2.818, 18.787], [10.333, 1.626, 22.971], [5.082, 5.463, 22.486], [0.024, 4.164, 20.598], [8.721, 3.444, 19.174], [9.044, 3.158, 15.532], [3.068, 8.482, 14.109], [10.274, 7.889, 18.972], [10.052, 3.307, 13.012], [6.799, 6.597, 20.912], [7.807, 1.146, 14.938], [0.619, 10.077, 15.255], [1.762, 6.547, 18.62], [4.395, 2.644, 11.763], [1.637, 0.58, 16.796], [0.604, 4.543, 15.196], [4.952, 3.928, 18.686], [6.273, 0.06, 16.919], [6.346, 5.708, 16.56], [0.832, 8.956, 13.458], [4.452, 8.718, 11.957], [2.212, 5.081, 16.638], [5.283, 9.122, 18.694], [0.455, 6.775, 13.496]]}, "structure_after_r2SCAN": {"cell_angstrom": [10.5, 10.5, 30.0], "elements": "O O O O O Si Si O Si Si Si Si O O O O O O Si O O O Si O Si Si O Si Si O O O O O O Si O O O O Si O O O O Si Si Si O O O Si Si Si O O O O O O O Si O O O Si O O Si Si O O Hf O O O Hf Hf O O O O Hf O O Hf O O Hf O Hf O O O Hf O O O O O Hf Hf O O O O O O O Hf O O O O O O O Hf Hf Hf Hf O O O O O Hf O O Hf Hf O O Hf Hf O O Hf Hf O Hf Hf O O O Pm O Eu O O O O O O Eu O O Pm Pm Pm Pm Pm O O", "tags": "00011101110100101100001110110011101000110001010010101100001001111000111112211211212111211122221112222112222221121112112221112222221211211211122111111111111111111111", "positions_angstrom": [[0.65, 7.372, 8.953], [7.923, 1.244, 9.182], [8.606, 9.774, 6.169], [8.977, 1.186, 12.286], [2.769, 10.257, 11.45], [7.445, 7.161, 10.329], [7.054, 9.508, 6.611], [6.26, 8.181, 10.584], [8.129, 2.817, 9.547], [6.989, 8.561, 14.335], [3.577, 5.791, 7.544], [4.104, 9.322, 15.233], [9.646, 9.429, 8.476], [1.666, 3.479, 5.617], [8.946, 7.816, 10.453], [0.365, 2.667, 7.715], [7.591, 5.2, 14.13], [2.794, 4.68, 12.73], [6.63, 6.561, 7.347], [2.725, 1.775, 7.238], [2.504, 6.864, 6.945], [7.392, 6.573, 8.791], [9.988, 2.355, 11.797], [0.863, 1.515, 11.543], [7.804, 0.768, 13.324], [6.426, 0.661, 8.919], [5.557, 0.7, 10.294], [6.761, 5.827, 12.921], [10.016, 9.482, 6.908], [9.395, 3.806, 5.844], [9.483, 2.992, 10.387], [7.494, 5.99, 11.468], [7.814, 9.619, 13.389], [0.58, 0.2, 6.725], [6.412, 1.31, 12.622], [1.262, 1.297, 7.728], [8.175, 3.65, 8.157], [7.003, 2.709, 5.918], [6.835, 3.056, 10.532], [3.815, 8.158, 16.326], [0.353, 3.848, 6.568], [1.536, 0.612, 9.157], [5.041, 6.431, 7.635], [5.725, 9.494, 14.821], [3.737, 4.37, 6.798], [4.203, 3.929, 12.748], [5.783, 1.675, 6.227], [3.136, 2.977, 6.233], [5.371, 5.044, 12.614], [4.432, 2.27, 5.5], [0.966, 5.466, 10.919], [7.929, 3.869, 6.57], [2.132, 6.212, 10.202], [1.475, 0.271, 10.708], [6.676, 9.743, 8.184], [6.801, 7.912, 6.442], [5.627, 1.62, 7.861], [6.175, 0.134, 5.785], [7.634, 7.959, 15.646], [0.434, 5.36, 7.185], [0.163, 8.031, 6.492], [10.142, 8.524, 9.712], [0.432, 9.448, 10.796], [6.298, 7.398, 13.37], [2.971, 7.39, 10.811], [0.928, 6.899, 7.398], [2.892, 5.455, 8.975], [7.207, 5.324, 6.46], [5.814, 2.016, 11.289], [4.601, 3.525, 15.564], [5.994, 2.912, 16.02], [4.27, 2.994, 14.061], [0.376, 3.333, 18.717], [1.909, 0.927, 21.976], [10.653, 9.032, 23.986], [8.67, 7.009, 18.378], [7.179, 8.504, 18.811], [3.656, 2.343, 22.46], [4.562, 5.175, 15.491], [2.047, 1.996, 18.552], [7.158, 0.974, 23.931], [8.02, 1.638, 18.001], [10.654, 7.592, 22.463], [3.907, 10.804, 15.84], [5.32, 1.97, 18.381], [8.962, 5.757, 19.94], [5.405, 8.706, 22.172], [3.682, 10.021, 19.972], [1.874, 11.042, 19.911], [3.66, 4.81, 20.14], [5.406, 10.18, 23.561], [8.917, 6.178, 21.977], [3.656, 0.974, 23.932], [8.902, 8.704, 22.175], [3.722, 3.308, 18.738], [3.742, 2.065, 20.381], [2.004, 4.591, 18.254], [7.152, 9.032, 23.989], [5.405, 3.458, 22.169], [7.157, 6.223, 23.932], [5.406, 4.929, 23.56], [1.957, 6.025, 19.871], [10.589, 10.114, 19.887], [10.658, 6.223, 23.936], [3.656, 6.225, 23.934], [3.656, 9.034, 23.987], [8.917, 0.926, 21.977], [1.908, 6.177, 21.977], [10.658, 0.972, 23.934], [0.917, 5.19, 13.042], [7.894, 4.44, 16.882], [8.906, 3.455, 22.174], [3.687, 7.392, 20.197], [2.036, 9.867, 18.078], [3.342, 3.181, 16.543], [1.905, 8.705, 22.176], [10.61, 2.67, 16.831], [3.701, 8.602, 18.44], [3.654, 7.594, 22.461], [7.153, 7.594, 22.463], [1.906, 10.179, 23.562], [7.14, 10.014, 20.205], [5.564, 7.215, 18.258], [7.074, 4.849, 20.034], [5.41, 0.931, 21.976], [10.658, 3.782, 23.984], [8.906, 10.178, 23.562], [7.154, 3.784, 23.985], [1.908, 3.455, 22.172], [1.908, 4.928, 23.561], [8.747, 0.694, 19.732], [3.658, 3.783, 23.986], [8.659, 9.704, 18.202], [5.391, 5.934, 19.879], [7.155, 2.345, 22.461], [10.719, 7.321, 20.268], [10.588, 2.033, 20.242], [8.909, 4.929, 23.561], [5.409, 0.664, 19.927], [7.134, 2.088, 20.331], [7.106, 3.397, 18.525], [10.657, 2.342, 22.46], [5.407, 6.179, 21.975], [0.356, 4.857, 20.137], [9.019, 3.956, 18.964], [9.14, 3.488, 15.322], [3.414, 8.923, 13.817], [10.563, 8.525, 18.367], [10.144, 3.513, 12.9], [7.089, 7.326, 20.41], [8.007, 1.408, 14.769], [0.82, 10.252, 15.118], [2.081, 7.174, 18.126], [4.454, 2.834, 11.543], [1.861, 1.122, 16.418], [0.793, 4.843, 15.013], [5.322, 4.57, 18.23], [6.408, 0.788, 16.53], [6.556, 6.016, 16.331], [1.163, 9.189, 13.334], [4.474, 8.769, 11.727], [2.447, 5.685, 16.287], [5.549, 9.761, 18.211], [0.768, 7.07, 13.392]]}, "notes_on_the_results": {"known_limit": "Where our DFT code holds a lanthanide's 4f shell in the core, it uses pslibrary's PAW files with an added f projector. That projector was set by agreement with VASP, so a repeat in VASP isn't wholly independent. "}, "run_times": ["melt and quench of 2 cells with the learned potential PET-MAD, 64 runs (164 atoms): 1,916 to 7,999 s each on 4 vCPUs (AMD EPYC, Intel Xeon).", "r²SCAN relaxation in VASP, 128 runs (164 atoms): 861 to 7,116 s each on 16 vCPUs (AMD EPYC, Intel Xeon).", "HSE06 single point in VASP, 4 runs (164 atoms): 1,146 to 2,007 s each on 16 vCPUs (AMD EPYC)."]}